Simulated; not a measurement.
{"formula": "Ba2LaRuO6", "space_group": "R-3", "property": "Bader charges", "method": {"name": "r²SCAN, with Bader's analysis of the density", "program": "our DFT code", "known_error": "In our tests on over 100 crystals, our DFT code's and VASP's mean charges of an element differed by 0.01 e in the median, and by about 0.3 e at most, in perchlorates, where our DFT code's match a calculation with all the electrons."}, "notes": ["A Bader charge is not an oxidation state: in a salt it's usually smaller, and in an alloy it also counts how the atoms share the space.", "Our own script averages the atoms' charges, and gives any maximum of the density on a bond between two like atoms of a non-metal or metalloid to those atoms.", "The remaining notes are on the crystal's structure and ground state.", "A measured crystal that otherwise matches it is reported with a distortion to a lower symmetry, which the calculated one lacks.", "r²SCAN can choose the wrong magnetic order, or give one to a crystal that really has none."], "caution": "The crystal's structure or ground state is in some doubt; see the notes after the results.", "structure": {"cell": {"a": 6.085, "c": 14.68}, "sites": [["Ba", "6c", 0, 0, 0.2519], ["La", "3a", 0, 0, 0], ["Ru", "3b", 0, 0, 0.5], ["O", "18f", 0.0333, 0.4721, 0.2434]], "relaxed_in": "r²SCAN", "starting_structure": "a calculated one from the Materials Project"}, "values": {"mean_charges_e": {"Ba": 1.58, "La": 2.07, "Ru": 2.15, "O": -1.23}, "mean_basin_volumes_Å3": {"Ba": 23.5, "La": 17.3, "Ru": 9.7, "O": 13.8}}, "ground_state": {"method": "r²SCAN", "program": "our DFT code", "energy_above_hull_meV_per_atom": 0, "magnetic_order": "antiferromagnetic"}, "notes_on_the_results": {"notes": ["The remaining notes are on the crystal's structure and ground state.", "Without a U, the gap in r²SCAN of a compound with moments on an open d shell can be several times too narrow.", "The ground state leaves out spin–orbit coupling, which is strong on Ru, and can change or remove the moments, and with them the order and any gap."]}, "run_times": {"this_property": ["Our DFT code, r²SCAN single point with Bader charges (20 atoms, 108 k-points, spin-polarised): 40 s on 16 vCPUs (AMD EPYC)."]}}